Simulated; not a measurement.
{"formula": "GdPt2", "space_group": "Fd-3m", "property": "relaxed structure and ground state", "method": {"name": "rev-vdW-DF2", "program": "VASP 6.6.1", "in_general": "The crystal is relaxed with density functional theory in VASP, a plane-wave PAW code, using rev-vdW-DF2, a nonlocal van der Waals functional, with spin. DFT starts from a learned potential's guess (PET-MAD or PET-OMat) where that lies near the starting structure, and from the starting structure too where the guess goes far. A few collinear magnetic orders are tried wherever a moment survives, and the relaxation keeps the starting symmetry unless such an order lowers it. All this is at 0 K, for perfectly ordered crystals, without zero-point energy, spin–orbit coupling or a Hubbard U. VASP gives the energies, forces and stresses, and our own optimiser moves the atoms and the cell, with the stress corrected for the finite cutoff."}, "structure": {"origin_choice": 2, "cell": {"a": 7.68}, "sites": [["Gd", "8a", 0.125, 0.125, 0.125], ["Pt", "16d", 0.5, 0.5, 0.5]], "relaxed_in": "rev-vdW-DF2", "starting_structure": "a measured one from the Crystallography Open Database", "before_relaxation": {"space_group": "Fd-3m", "origin_choice": 2, "cell": {"a": 7.634}, "sites": [["Gd", "8a", 0.125, 0.125, 0.125], ["Pt", "16d", 0.5, 0.5, 0.5]]}}, "values": {"volume_Å3_per_atom": 18.88, "density_g_per_cm3": 16.05, "formation_energy_eV_per_atom": -1.109, "band_gap_eV": 0.0, "magnetic_order": "antiferromagnetic", "net_spin_moment_μB_per_formula_unit": 0.0, "largest_atomic_spin_moment_μB": 6.93}, "measured": ["Measured at an unlisted temperature: a = 7.634 Å (Journal of Physics F 6, 1125, 1976; COD 1522996). The relaxed volume is 1.8% larger."], "notes_on_the_results": {"notes": ["Relaxed GdPt₂: space group Fd-3m, 6 atoms in the primitive cell, 18.88 Å³ per atom, 16.05 g/cm³", "Neighbours: Gd has 12 Pt at 3.18 Å and 4 Gd at 3.33 Å. Pt has 6 Pt at 2.72 Å and 6 Gd at 3.18 Å [icosahedron].", "Formation energy: −1.109 eV per atom, from hcp Gd (space group P6_3/mmc, antiferromagnetic in rev-vdW-DF2, unlike the real metal) and fcc Pt (space group Fm-3m).", "Magnetism: undecided, since the lowest states are too close to rank with confidence. One has a net moment of 7.0 μB per formula unit, and the results here are for another, which is antiferromagnetic, with no net moment. Spins are opposed in 3/4 of the Gd–Gd pairs at 3.33 Å. The spins form (111) layers 1.1 to 3.3 Å apart, two up and two down. The moments within atomic spheres, whose radii are about 0.4 of each atom's shortest bond and so grow with it, are Gd ±6.93 μB.", "This is the lowest state found from five collinear starts. On the structure relaxed from parallel spins, rougher runs with fewer k-points give the states these energies in meV per Gd, by the share of Gd–Gd pairs that are opposed: this order (3/4 at 3.33 Å), −4.7; half at 3.33 Å, −2.2; 1/4 at 3.33 Å, −1.7; all at 3.33 Å, −1.0; parallel, 0. With the full k-points, and relaxed only where that promised a gain, this state lies 1.9 meV per Gd below parallel spins. This order promised next to none, so its structure is the one to which the parallel start relaxed.", "Band gap (rev-vdW-DF2): none, so it is a metal. The density of states at the Fermi level, averaged over about 0.1 eV, is 0.49 per eV per atom."]}, "run_times": {"this_calculation": ["VASP, rev-vdW-DF2 single point, 9 runs (spin-polarised): from 47 s (6 atoms, 6×6×6 k-mesh, light settings) to 16 min (12 atoms, 256 k-points) on 16 vCPUs, summing to 37 min.", "The learned potential PET-OMat, finite-difference Hessian to precondition DFT's relaxation (6 atoms): 8 s on 4 vCPUs (AMD EPYC).", "VASP, rev-vdW-DF2 relaxation (6 atoms, 6×6×6 k-mesh, spin-polarised, 3 steps): 2.1 min on 16 vCPUs (AMD EPYC).", "VASP, rev-vdW-DF2 single point with band energies (12 atoms, 256 k-points, bands at 68 k-points, spin-polarised): 10 min on 16 vCPUs (AMD EPYC).", "Together these used 13 vCPU-hours."]}}